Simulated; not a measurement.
{"formula": "InP", "crystal": "InP", "space_group": "F-43m", "property": "how much a point defect lowers the lattice thermal conductivity", "of": {"defect": "Co on In's site", "site": "4a (0, 0, 0)", "charge": -1, "unpaired_electrons": 3, "guest's_distance_from_that_site_in_r²SCAN_Å": 0.01, "masses_amu": {"Co": 58.9, "In": 114.8}, "1e20_per_cm3_as_percent_of_the_atoms": 0.26}, "series": ["Defects on In's site in InP, at a charge of −1, as scatterers of heat", "Co on In's site in InP, at each charge, as a scatterer of heat", "Co on In's site in different crystals, at a charge of −1, as a scatterer of heat"], "method": {"programs": "VASP 6.6.1 for the forces, phono3py 4.13 for three-phonon scattering and the Boltzmann equation, FourPhonon 1.3 for four-phonon scattering, and our own scripts for the sum over the three lowest branches, isotope scattering (by Tamura's formula), relaxations, force constants and T-matrix", "steps": ["The defect's spin and starting structure were taken from a separate search of ours in VASP, among several structures. By that search's energies in r²SCAN+rVV10, set against HSE06's band edges, this is its stable charge for Fermi levels from 0.19 to 1.42 eV above the valence-band top, in a gap of 1.42 eV.", "It was relaxed in r²SCAN in supercells of 64 and 216 sites, and from r²SCAN's structure in HSE06 and in PBEsol in 64, each at that method's own lattice constants, in a uniform background charge, with its spin held. Since one k-point can distort a defect in the small supercell, r²SCAN relaxed it there with 4 symmetric ones, and the force that one alone then leaves was taken out of the other two methods' relaxations. Its distances and stretching constants are given for the large supercell in r²SCAN, and for the small one in the other two. ", "In each of those, force constants were calculated for the guest and its first neighbours, and for any far-moved or spin-bearing atoms and their neighbours, by moves of ±0.02 Å, with symmetry used for equivalent atoms. In r²SCAN's small supercell that was done for the nearest 17 atoms, out to about the second neighbours, and every method takes the outer ones' part from there. HSE06 and PBEsol take the change from the small supercell to the large one from r²SCAN. Further out, to about 12 Å, the change in the force constants comes from the defect's strain and the pure crystal's third-order constants.", "Each phonon's rate of scattering is the T-matrix's, which holds to all orders for one defect in an endless crystal (after Mingo and others, 2010). It's averaged over the defect's orientations, multiplied by the concentration, and added to the phonon's other rates. A rate that is given for a frequency is a weighted mean over the phonons within about 12% of it, each scaled to it as the fourth power (or within about 20% and as the square, for the pure crystal's). So near a sharp resonance it can be far from the rate at that very frequency. Mass and bonds interfere, so their separate parts don't add up to the whole. A resonance here is a frequency at which one scattering channel's phase shift rises through an odd multiple of π/2, where that channel scatters as strongly as it can. It may be sharp or very broad, and is counted only if the shift goes on by at least 0.1π before it falls back. The shifts are found with the crystal's spectrum smoothed over about 0.2% of its highest frequency, so a resonance that needs a sharper feature of that spectrum, such as a flat band's edge, isn't counted. In 200 tests on coarser grids of frequencies and wavevectors, 96% gave the same result within 3%. In the others the lowest resonance moved by up to 60%, or was found on only one grid.", "The pure crystal was relaxed in each method, at 0 K and with no thermal expansion. HSE06's was relaxed in r²SCAN with the hybrid's change in the forces and stress added, as found in a supercell of 64 atoms.", "Its harmonic force constants come from moving each atom by ±0.02 Å, in r²SCAN in a supercell of 216 atoms. HSE06's and PBEsol's are those, plus the method's own difference from r²SCAN in 64 atoms. Each supercell has one k-point, away from Γ, and a cutoff of 420 eV. The host's In has its d shell in the PAW core. The dipoles' long-range part has VASP's Born charges in PBEsol, and the electronic permittivity in r²SCAN from our DFT code. It's multiplied by 1.01 in HSE06 and 0.87 in PBEsol, as fitted to their distant force constants.", "Its third- and fourth-order constants were fitted to the forces in small, randomly shaken supercells, in r²SCAN and in PBEsol. HSE06 has no fit of its own. It takes r²SCAN's, with the third order multiplied by 1.04, the ratio of the two methods' cubic forces in one shaken supercell.", "The conductivity is the lattice's alone, with three-phonon, four-phonon and natural isotope scattering, and is a mean over directions unless one is named. Relaxation times were summed over a mesh of 29,791 wavevectors, except in the three lowest branches, which our own script summed over 6,000 distinct ones that crowd towards Γ. There the three- and four-phonon rates are interpolated, with the three-phonon ones near Γ calculated on meshes two and four times as fine. For longer waves than were calculated, both are taken to fall as the square of the frequency. What the full solution of the Boltzmann equation adds to the relaxation times' result was taken from a mesh of 9,261 wavevectors, and the tunnelling between branches was added."], "known_error": "This method missed our pass mark against measurements at 300 K. For 11 impurities that give few free carriers, r²SCAN's added thermal resistivity is typically off by a factor of 1.6, either way, where the mark was 1.5. The worst three are off by 2.5 to 3, and the conductivity itself typically by 22%. Of 21 pairs of their samples that differ clearly, 15 are in the right order. A twelfth impurity gave no result. It's much worse for dopants that give free carriers. For five in Si, 3C-SiC and GaN, the measured added resistivity is typically four times r²SCAN's, and can be far more, probably because the carriers' own scattering is left out. So these values aren't those of a crystal with that many free carriers. The change in the force constants is cut off beyond the nearest atoms, in every method alike. Against r²SCAN's own forces for a frozen sound wave, on ten dopants, that put the bonds' part of the scattering off by about 10% in the middle of the acoustic band, and by a typical factor of 1.5 (2.7 at worst) at the lowest frequencies tested, either way. Against published calculations of 12 defects, r²SCAN's added resistivity is within 40% for nine. For three shallow dopants it's about two to four times smaller than theirs, which we haven't explained."}, "results": {"r²SCAN": {"mean_conductivity_at_300_K_without_free_carriers_W_per_m_K": {"pure": 63.4, "1e17 per cm³": 63.4, "1e18 per cm³": 62.7, "1e19 per cm³": 57.2, "1e20 per cm³": 36.1, "1e21 per cm³": 15.6}, "defects_per_cm3_that_lower_it_by": {"a tenth": 1e+19, "half": 1.5e+20}, "with_1e20_defects_per_cm3": {"fall_at_300_K_percent": 43, "added_thermal_resistivity_at_300_K_m_K_per_kW": 12, "conductivity_at_300_K_with_part_of_the_scattering_W_per_m_K": {"the change of mass alone": 42.5, "the change of the bonds alone": 44.4}, "other_conductivities_W_per_m_K": {"at 200 K": {"pure": 114, "with_defects": 52.0}, "at 400 K": {"pure": 41.8, "with_defects": 27.4}, "at 600 K": {"pure": 23.1, "with_defects": 17.8}, "with boundaries that limit free paths to 20 nm, at 300 K": {"pure": 5.05, "with_defects": 3.94}, "with boundaries that limit free paths to 100 nm, at 300 K": {"pure": 14.2, "with_defects": 9.28}, "with boundaries that limit free paths to 1000 nm, at 300 K": {"pure": 36.9, "with_defects": 21.0}}, "below_which_half_of_the_heat_is_carried_by_relaxation_times_at_300_K": {"frequency_THz": {"pure": 1.5}, "free_path_nm": {"pure": 620}}, "mean_scattering_rates_of_phonons_at_300_K_per_ns": {"0.5 THz": {"by_the_defects": 0.022, "by_their_mass_alone": 0.012, "by_their_bonds_alone": 0.0094, "in_the_pure_crystal": 1.2}, "1 THz": {"by_the_defects": 0.53, "by_their_mass_alone": 0.24, "by_their_bonds_alone": 0.25, "in_the_pure_crystal": 5.0}, "1.5 THz": {"by_the_defects": 4.9, "by_their_mass_alone": 1.9, "by_their_bonds_alone": 2.9, "in_the_pure_crystal": 5.9}, "2 THz": {"by_the_defects": 28, "by_their_mass_alone": 12, "by_their_bonds_alone": 25, "in_the_pure_crystal": 20}}}, "lowest_resonance": {"frequency_THz": 3.0}, "the_guest's_neighbours": [{"to": "4 P", "distance_Å": 2.33, "stretching_constant_eV_per_Å2": 4.4}], "In's_neighbours_in_the_pure_crystal": [{"to": "4 P", "distance_Å": 2.58, "stretching_constant_eV_per_Å2": 5.6}], "principal_stiffnesses_against_moving_that_atom_alone_eV_per_Å2": {"Co": [8.5, 8.5, 8.5], "In in the pure crystal": [9.1, 9.1, 9.1]}}, "HSE06": {"mean_conductivity_at_300_K_without_free_carriers_W_per_m_K": {"pure": 70.2, "1e17 per cm³": 70.1, "1e18 per cm³": 69.4, "1e19 per cm³": 63.8, "1e20 per cm³": 41.1, "1e21 per cm³": 17.3}, "defects_per_cm3_that_lower_it_by": {"a tenth": 1.1e+19, "half": 1.6e+20}, "with_1e20_defects_per_cm3": {"fall_at_300_K_percent": 41, "added_thermal_resistivity_at_300_K_m_K_per_kW": 10, "conductivity_at_300_K_with_part_of_the_scattering_W_per_m_K": {"the change of mass alone": 46.9, "the change of the bonds alone": 53.9}, "other_conductivities_W_per_m_K": {"at 200 K": {"pure": 124, "with_defects": 59.1}, "at 400 K": {"pure": 46.4, "with_defects": 31.1}, "at 600 K": {"pure": 26.5, "with_defects": 20.5}, "with boundaries that limit free paths to 20 nm, at 300 K": {"pure": 5.17, "with_defects": 4.13}, "with boundaries that limit free paths to 100 nm, at 300 K": {"pure": 14.8, "with_defects": 10.1}, "with boundaries that limit free paths to 1000 nm, at 300 K": {"pure": 39.8, "with_defects": 23.6}}, "below_which_half_of_the_heat_is_carried_by_relaxation_times_at_300_K": {"frequency_THz": {"pure": 1.6}, "free_path_nm": {"pure": 690}}, "mean_scattering_rates_of_phonons_at_300_K_per_ns": {"0.5 THz": {"by_the_defects": 0.022, "by_their_mass_alone": 0.011, "by_their_bonds_alone": 0.011, "in_the_pure_crystal": 1.1}, "1 THz": {"by_the_defects": 0.43, "by_their_mass_alone": 0.2, "by_their_bonds_alone": 0.22, "in_the_pure_crystal": 4.9}, "1.5 THz": {"by_the_defects": 3.0, "by_their_mass_alone": 1.5, "by_their_bonds_alone": 1.4, "in_the_pure_crystal": 4.6}, "2 THz": {"by_the_defects": 19, "by_their_mass_alone": 8.9, "by_their_bonds_alone": 12, "in_the_pure_crystal": 17}}}, "lowest_resonance": {"frequency_THz": 3.0}, "the_guest's_neighbours": [{"to": "4 P", "distance_Å": 2.4, "stretching_constant_eV_per_Å2": 4.2}], "In's_neighbours_in_the_pure_crystal": [{"to": "4 P", "distance_Å": 2.56, "stretching_constant_eV_per_Å2": 5.8}], "principal_stiffnesses_against_moving_that_atom_alone_eV_per_Å2": {"Co": [8.0, 8.0, 8.0], "In in the pure crystal": [9.4, 9.4, 9.4]}}, "PBEsol": {"mean_conductivity_at_300_K_without_free_carriers_W_per_m_K": {"pure": 52.4, "1e17 per cm³": 52.4, "1e18 per cm³": 51.8, "1e19 per cm³": 47.1, "1e20 per cm³": 29.9, "1e21 per cm³": 13.6}, "defects_per_cm3_that_lower_it_by": {"a tenth": 9.8e+18, "half": 1.5e+20}, "with_1e20_defects_per_cm3": {"fall_at_300_K_percent": 43, "added_thermal_resistivity_at_300_K_m_K_per_kW": 14, "conductivity_at_300_K_with_part_of_the_scattering_W_per_m_K": {"the change of mass alone": 36.6, "the change of the bonds alone": 34.6}, "other_conductivities_W_per_m_K": {"at 200 K": {"pure": 97.6, "with_defects": 44.0}, "at 400 K": {"pure": 34.2, "with_defects": 22.5}, "at 600 K": {"pure": 18.5, "with_defects": 14.4}, "with boundaries that limit free paths to 20 nm, at 300 K": {"pure": 4.65, "with_defects": 3.6}, "with boundaries that limit free paths to 100 nm, at 300 K": {"pure": 12.4, "with_defects": 8.03}, "with boundaries that limit free paths to 1000 nm, at 300 K": {"pure": 30.6, "with_defects": 17.4}}, "below_which_half_of_the_heat_is_carried_by_relaxation_times_at_300_K": {"frequency_THz": {"pure": 1.4}, "free_path_nm": {"pure": 630}}, "mean_scattering_rates_of_phonons_at_300_K_per_ns": {"0.5 THz": {"by_the_defects": 0.029, "by_their_mass_alone": 0.014, "by_their_bonds_alone": 0.013, "in_the_pure_crystal": 1.5}, "1 THz": {"by_the_defects": 0.86, "by_their_mass_alone": 0.29, "by_their_bonds_alone": 0.47, "in_the_pure_crystal": 4.5}, "1.5 THz": {"by_the_defects": 10, "by_their_mass_alone": 2.7, "by_their_bonds_alone": 7.8, "in_the_pure_crystal": 9.6}, "2 THz": {"by_the_defects": 45, "by_their_mass_alone": 19, "by_their_bonds_alone": 44, "in_the_pure_crystal": 27}}}, "lowest_resonance": {"frequency_THz": 2.8}, "the_guest's_neighbours": [{"to": "4 P", "distance_Å": 2.26, "stretching_constant_eV_per_Å2": 5.1}], "In's_neighbours_in_the_pure_crystal": [{"to": "4 P", "distance_Å": 2.57, "stretching_constant_eV_per_Å2": 5.6}], "principal_stiffnesses_against_moving_that_atom_alone_eV_per_Å2": {"Co": [10.0, 10.0, 10.0], "In in the pure crystal": [8.9, 8.9, 8.9]}}}, "agreement": "At 300 K, 1e20 of these defects per cm³ lower the mean conductivity by 43% in r²SCAN, 41% in HSE06 and 43% in PBEsol. So the methods roughly agree on the added resistivity, whose largest value is 1.42 times the smallest. Beside that of the In that it replaces, the guest's mean stiffness is 7% lower in r²SCAN, 14% lower in HSE06 and 13% higher in PBEsol, so they disagree on that change's sign. In r²SCAN and PBEsol the changes of mass and of the bonds scatter about equally; in HSE06 the change of mass alone scatters more than that of the bonds. The lowest resonance is at 3.0 THz in r²SCAN, 3.0 THz in HSE06 and 2.8 THz in PBEsol.", "structure": {"host": {"cell_in_Å": {"r²SCAN": {"a": 5.947}, "HSE06": {"a": 5.922}, "PBEsol": {"a": 5.932}}, "sites_in_r²SCAN": [["In", "4a", 0.0, 0.0, 0.0], ["P", "4c", 0.25, 0.25, 0.25]], "starting_structure": "a measured one from the Crystallography Open Database"}, "the_guest's_place_in_r²SCAN_as_fractions_of_the_cell": [0.001, 0.001, 0.999], "nearby_atoms_in_r²SCAN_in_Å_from_the_guest_with_x_along_a_and_y_in_the_plane_of_a_and_b": [["Co", 0.0, 0.0, 0.0], ["P", 1.34, 1.34, 1.35], ["P", -1.35, -1.35, 1.35], ["P", -1.35, 1.34, -1.34], ["P", 1.34, -1.35, -1.34], ["In", 2.91, 2.91, 0.03], ["In", -2.91, 0.02, -2.91], ["In", -0.03, 2.91, -2.91], ["In", 2.91, 0.02, 2.91], ["In", 2.91, -2.91, -0.02], ["In", 0.02, -2.91, -2.91], ["In", 2.91, -0.03, -2.91], ["In", -2.91, 2.91, -0.02], ["In", 0.02, 2.91, 2.91], ["In", -2.91, -2.91, 0.03], ["In", -0.03, -2.91, 2.91], ["In", -2.91, -0.03, 2.91]]}, "notes": {"on all the methods": ["These values are for this defect alone, spread at random, with no clusters or precipitates. The higher concentrations may be far more than the crystal can dissolve.", "A charged defect comes with free carriers or with other defects that balance its charge, and their own scattering is left out, as is any heat that carriers conduct. For a shallow dopant, the free carriers can scatter more than the dopant does.", "The charge's pull on the ions is included only within the supercell. In 16 tests in r²SCAN, carrying it on to 11 Å by Coulomb's law typically raised the added resistivity by about 10% (from −4 to +21%), so it's probably a little low here, unless other charges screen that pull. The rates at the lowest frequencies typically rose by half, and at most nearly threefold, while some others fell. In 56 more tests it moved the lowest resonance by over 10% in about a tenth, and at most by a factor of two.", "Scattering by the defect's spin, or by its hopping between equivalent distortions, is left out.", "Spin–orbit coupling is left out.", "In r²SCAN, the added resistivity at 1e20 per cm³ changes by 1.4% without the finest mesh of wavevectors, by relaxation times, and by 8.7% if the second neighbours' own force constants come from the strain alone.", "The pure crystal's own force constants and scattering rates were calculated once beforehand, in 161 core-hours, which the runs below leave out.", "VASP prints its BRMIX warning once in a charged cell's first, rough run, since that starts from neutral atoms' density. That one is harmless."]}, "run_times": ["r²SCAN relaxation in VASP, 2 runs (64 to 216 atoms): 827 to 3,648 s each on 32 vCPUs (AMD EPYC).", "r²SCAN relaxation in VASP (64 atoms): 173 s on 16 vCPUs (AMD EPYC).", "r²SCAN force constants in VASP (64 atoms): 1,392 s on 16 vCPUs (AMD EPYC).", "the change in the force constants, and the supercell's stability, 4 runs: 1 to 2 s each on 4 vCPUs (AMD EPYC).", "r²SCAN force constants in VASP, 2 runs (216 atoms): 2,743 to 6,355 s each on 32 vCPUs (AMD EPYC, Intel Xeon).", "the T-matrix, and the Boltzmann equation in phono3py, 3 runs: 289 to 368 s each on 16 vCPUs (AMD EPYC, Intel Xeon).", "the scattering's phase shifts, for any resonances, 3 runs: 59 to 62 s each on 16 vCPUs (AMD EPYC).", "HSE06 relaxation in VASP (64 atoms): 809 s on 32 vCPUs (AMD EPYC).", "HSE06 single point, with the orbitals' phases, in VASP (64 atoms): 452 s on 32 vCPUs (AMD EPYC).", "HSE06 force constants in VASP (64 atoms): 3,559 s on 32 vCPUs (AMD EPYC).", "PBEsol relaxation in VASP, 3 runs (64 atoms): 82 to 530 s each on 16 vCPUs (AMD EPYC).", "PBEsol force constants in VASP (64 atoms): 417 s on 16 vCPUs (AMD EPYC)."]}